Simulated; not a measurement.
{"step": "HCOOH* → COOH* + H*", "covered_by": "(CH3)3CN*, 5 in the cell, or 2.9 a nm²", "face": "Mo(110)", "about": "Part of a network of reactions for the thermal atomic layer deposition of Mo on itself. The slab was cut from the crystal at rev-vdW-DF2's lattice (a = 3.149 Å), and is 6.7 Å thick, with its lowest 50% of atoms held. In rev-vdW-DF2's tests of this slab with Cl, CO and an adatom, a finer k-mesh than the energies' moved an energy of adsorption by up to 0.03 eV (1.5%), a wider cell (where the site was the same) by 0.02 eV (0.8%), and more held layers by 0.02 eV (0.9%), where the percentages are of those energies' mean size. ", "method": "Plane-wave PAW DFT in our DFT code. rev-vdW-DF2 made the structures and vibrations, from starts that learned potentials proposed, and r²SCAN+rVV10, optB88-vdW and RPBE are single points on those structures. optB88-vdW is close kin to rev-vdW-DF2, so their agreement shows little. RPBE has no dispersion, so it binds large fragments too weakly, to the slab and to each other. A star marks what is adsorbed. Energies are electronic, with no zero-point energy unless they say so. PET-MAD ran with D3 dispersion. The slab is Mo100, with its lowest 50 atoms held, in a cell of 1.75 nm² by 25 Å, with a dipole correction. Its k-mesh is 2×2 shifted for structures and 3×3 for energies, which are extrapolated from a Gaussian smearing of 0.2 eV. Each energy had a search for lower electronic states. rev-vdW-DF2's also tested for a magnet, and the other methods have spin only where it found one. In a bond or a structure the slab's atoms are marked (s) and the layer's (l), and z is from the slab's highest atom under the layer alone. Atoms count as bonded within 1.22 times the sum of their covalent radii plus 0.1 Å, and hollows of different stacking aren't told apart. Wavenumbers are with the slab held still, so by the reduced mass the stretch of a bond to one of its atoms is too low, by up to about half where that atom is much the lighter. The layer is held still too, so the stretch of a heavy atom's bond to one of its light atoms can be several times too low. The layer's copies are spectators, and whatever the equation names is added to them. Every structure has that same count, which stay whole on the slab but are arranged anew, and its energy is taken against the layer alone, as its own search arranged it, which needn't be the lowest way. What is added can squeeze the spectators into the rest of a small cell, which can cost more than on a wide face at this coverage. Only a metal atom that is added, bare or in a complex, may bond to spectators, and not if one of its ligands is their like. Any other bond to one counts as another species, and so as another step. Whether such a layer would form, or last at a process's temperature, isn't tested here. Each reactant and product is at its lowest found, in a cell of its own with the whole layer.", "the_layer_alone_in_rev-vdW-DF2": {"copies_by_their_bonds": {"N to 3 Mo": 5}}, "search": "The learned potential PET-MAD began 18 scans and 40 guesses with the bonds half made, tried tops in 64 further arrangements of the spectators, and refined the lowest. DFT tried 3 of its lowest paths, and a lower one may exist. Moves between sites, of the spectators too, are taken to be faster than the step.", "known_errors": ["Against 15 barriers of small molecules on Ru, Rh, Ir and NiAl, derived from measurements (three are those of functionals that match molecular beams, one of them RPBE), the mean absolute error was 0.41 eV (46% of the mean size) in rev-vdW-DF2, 0.50 (55%) in r²SCAN+rVV10, 0.35 (39%) in optB88-vdW and 0.16 (18%) in RPBE. On average rev-vdW-DF2 put the 7 from the gas 0.56 eV (77%) too low, the 5 splittings on the surface 0.29 eV (31%) too low and the 3 recombinations 0.28 eV (22%) too high. In rev-vdW-DF2, 29 differences between them of over 0.2 eV (0.87 on average) were 58% off, and 86% had the right sign. So rev-vdW-DF2 missed our pass mark (0.2 eV and 25%, with differences under 50% off and 85% right in sign). RPBE met it. Trends between faces are barely tested. No measured case had a halogen, a precursor or a large ligand, or was on Mo or a silicide.", "That check is of clean faces. Among spectators only two values were checked, water's binding among O on Ru and CO's barrier to burning among O on Rh (with 0.44 of a layer, against the measured 0.5), and the mean absolute error was 0.18 eV (20% of the mean size) in rev-vdW-DF2, 0.33 (37%) in r²SCAN+rVV10, 0.18 (21%) in optB88-vdW and 0.27 (30%) in RPBE. These are too few for a pass.", "A lower arrangement may exist. A fragment that is no step's reactant has seldom had such a start.", "Of 161 random states and tops on covered faces, a search twice as long from another seed found one lower by over 0.1 eV for 29 (18%), by 1.12 eV at most, and only a higher one for 25. It found one for 1 of the 2 that had none.", "In 14 random cases with no spin in the narrower cells, VASP's r²SCAN+rVV10 gave the saddles' heights over their two ends within 0.008 eV of this program's on average (1.0% of their mean size), and 0.04 eV at worst."], "outcome": "The top is a saddle that was converged on DFT's forces, with a negative curvature along its mode. DFT relaxations from its two sides gave the structures before and after it. Those could stop at 0.05 eV/Å, so either may be a shelf and no true minimum.", "top_above_the_reactants_eV": {"covered": {"rev-vdW-DF2": 0.18, "r²SCAN+rVV10": 0.21, "optB88-vdW": 0.21, "RPBE": 0.0, "range": "0.21 eV, 140% of their mean size (0.03 eV without RPBE)"}, "clean": {"rev-vdW-DF2": 0.42, "r²SCAN+rVV10": 0.41, "optB88-vdW": 0.49, "RPBE": 0.29}}, "top_above_the_free_molecule_eV": {"covered": {"rev-vdW-DF2": -1.1, "r²SCAN+rVV10": -1.34, "optB88-vdW": -1.1, "RPBE": 0.13, "range": "1.47 eV, 160% of their mean size (0.24 eV without RPBE)", "signs": "differ, but only by RPBE's"}, "clean": {"rev-vdW-DF2": -1.27, "r²SCAN+rVV10": -1.53, "optB88-vdW": -1.23, "RPBE": -0.38}}, "top_above_the_products_eV": {"covered": {"rev-vdW-DF2": 0.91, "r²SCAN+rVV10": 1.0, "optB88-vdW": 0.89, "RPBE": 0.72, "range": "0.28 eV, 32% of their mean size (0.11 eV without RPBE)"}, "clean": {"rev-vdW-DF2": 0.84, "r²SCAN+rVV10": 0.94, "optB88-vdW": 0.83, "RPBE": 0.79}}, "reaction_energy_eV": {"covered": {"rev-vdW-DF2": -0.73, "r²SCAN+rVV10": -0.79, "optB88-vdW": -0.68, "RPBE": -0.72, "range": "0.11 eV, 15% of their mean size (0.11 eV without RPBE)", "signs": "agree"}, "clean": {"rev-vdW-DF2": -0.42, "r²SCAN+rVV10": -0.53, "optB88-vdW": -0.34, "RPBE": -0.51}}, "rise_of_the_top_from_the_clean_face_eV": {"rev-vdW-DF2": 0.17, "r²SCAN+rVV10": 0.19, "optB88-vdW": 0.13, "RPBE": 0.51, "range": "0.38 eV, 152% of their mean size (0.06 eV without RPBE)", "signs": "agree"}, "rates": {"about": "By transition-state theory, at kT/h over the highest in free energy of the top and the two sides, with no tunnelling, diffusion or count of equivalent paths. Where two fragments meet, a constant is per site, and is to be multiplied by both coverages. The adsorbate's atoms vibrate harmonically on a rigid slab, with imaginary modes and those under 50 cm⁻¹ raised to that, which understates the entropy of what is loosely bound. They leave out the layer's own vibrations and the entropy of its arrangements.", "°C": [200, 300, 400], "forward": {"rev-vdW-DF2_zero_point_change_to_the_top_eV": -0.12, "rev-vdW-DF2_prefactor_over_the_top_at_300_°C_per_s": "9.9e+12", "log10_rate_constant_per_s": {"rev-vdW-DF2": [12.4, 12.5, 12.6], "r²SCAN+rVV10": [12.0, 12.2, 12.4], "optB88-vdW": [12.0, 12.3, 12.4], "RPBE": [13.0, 13.1, 13.1], "range": [1.0, 0.9, 0.7], "range_without_RPBE": [0.4, 0.3, 0.2]}}, "backward": {"rev-vdW-DF2_zero_point_change_to_the_top_eV": 0.01, "rev-vdW-DF2_prefactor_over_the_top_at_300_°C_per_s": "7.2e+12", "log10_rate_constant_per_s": {"rev-vdW-DF2": [3.0, 4.8, 6.0], "r²SCAN+rVV10": [2.0, 3.9, 5.3], "optB88-vdW": [3.2, 4.9, 6.1], "RPBE": [3.8, 5.4, 6.6], "range": [1.8, 1.5, 1.3], "range_without_RPBE": [1.2, 1.0, 0.8]}}, "from_the_gas": {"about": "Of an ideal gas that is trapped at every collision, and then either leaves or takes this step, on 15 sites a nm². It assumes a free way to where the path begins, which may be a ready hole in the layer, so the real chance may be orders of magnitude lower.", "collisions_per_site_and_s_at_10_Pa": [12000.0, 11000.0, 10000.0], "log10_chance_per_collision_if_the_way_in_is_free": {"rev-vdW-DF2": [0.0, 0.0, 0.0], "r²SCAN+rVV10": [0.0, 0.0, 0.0], "optB88-vdW": [0.0, 0.0, 0.0], "RPBE": [-6.5, -6.1, -5.7], "range": [6.5, 6.1, 5.7], "range_without_RPBE": [0.0, 0.0, 0.0]}}}, "in_rev-vdW-DF2": {"apart": {"HCOOH*": "O to 2 Mo; C to 3 Mo; O to 1 Mo", "H*": "H to 3 Mo", "COOH*": "O to 2 Mo; C to 3 Mo; O to 1 Mo"}, "along_the_path": {"before": {"eV_against_the_top_on_the_structures_mesh": -0.08, "parting_C2–H3_Å": 1.22, "bonded": "O to 2 Mo; C to 3 Mo; H to 1 Mo"}, "top": {"eV_against_the_top_on_the_structures_mesh": 0.0, "parting_C2–H3_Å": 1.36, "bonded": "O to 2 Mo; C to 2 Mo; H to 1 Mo"}, "after": {"eV_against_the_top_on_the_structures_mesh": -0.78, "parting_C2–H3_Å": 2.97, "bonded": "O to 2 Mo; C to 2 Mo; H to 3 Mo"}}, "at_the_top": {"bonds_to_the_slab_Å": {"O1–Mo(s)": [2.23, 2.23], "C2–Mo(s)": [2.14, 2.58], "H3–Mo(s)": [1.82]}, "own_bonds_Å": {"O1–C2": 1.36, "C2–H3": 1.36, "C2–O4": 1.38, "O4–H5": 0.98}, "bader_charge_e": -0.99, "bader_charges_e": {"O1": -1.13, "C2": 0.76, "H3": -0.1, "O4": -1.07, "H5": 0.56}, "work_function_eV": {"the_layer_alone": 3.5, "with_it": 3.46}, "wavenumbers_cm-1": "215i 137 167 239 272 351 402 536 690 868 987 1082 1280 1733 3532", "to_the_nearest_spectators_Å": ["H3–H(l) 2.17", "O4–H(l) 2.42", "O1–H(l) 2.54"], "structure_Å": "O1 0.00 0.00 1.65; C2 -0.29 1.33 1.68; H3 0.91 1.97 1.62; O4 -0.83 1.71 2.89; H5 -0.79 0.92 3.48; Mo(s) -1.42 -0.22 -0.04; Mo(s) 1.34 -0.37 -0.09; Mo(s) 0.36 2.39 -0.06; H(l) 2.23 0.88 2.95; H(l) -3.23 1.88 3.21; H(l) -0.10 -2.08 3.10"}}, "notes": ["Some of the clean face's values are from a cell of another width.", "In RPBE the reactant lies above the free molecule at this structure, so barriers and rates from that state mean little there."], "doubts": ["The barrier to getting through the layer from the gas has no estimate here, and may be what limits this step."], "run_times": ["a search for a fragment's layers with the learned potential PET-MAD (226 atoms): 4,236 s on 16 vCPUs (AMD EPYC).", "anneals by molecular dynamics, and relaxations with a learned potential, and not DFT (170 atoms): 142 s on one shared H100.", "relaxations with a learned potential, and not DFT (170 atoms): 2 s on one shared H100.", "rev-vdW-DF2 relaxation of a slab in our DFT code, 4 runs (170 atoms): 277 to 563 s each on 16 vCPUs (AMD EPYC).", "a run of our DFT code that needed more memory, 2 runs (170 to 175 atoms): 297 to 336 s each on 16 vCPUs (AMD EPYC).", "rev-vdW-DF2 single point on a slab in our DFT code, with a search for lower electronic states, 2 runs (170 to 175 atoms): 303 to 383 s each on 32 vCPUs (AMD EPYC, Intel Xeon).", "a search for a fragment's poses with the learned potential PET-MAD (105 atoms): 440 s on 16 vCPUs (AMD EPYC).", "a search for a step's saddles with the learned potential PET-MAD, 2 runs (105 to 175 atoms): 1,459 to 5,157 s each on 16 vCPUs (AMD EPYC, Intel Xeon).", "a search for a fragment's poses among spectators with the learned potential PET-MAD (175 atoms): 1,880 s on 16 vCPUs (Intel Xeon).", "rev-vdW-DF2 search for a saddle and its ends in our DFT code, with the learned potential PET-MAD choosing the steps (175 atoms): 2,053 s on 16 vCPUs (AMD EPYC).", "r²SCAN+rVV10 single point on a slab in our DFT code, with a search for lower electronic states, 2 runs (170 to 175 atoms): 345 to 382 s each on 16 vCPUs (AMD EPYC).", "optB88-vdW single point on a slab in our DFT code, with a search for lower electronic states, 2 runs (170 to 175 atoms): 108 to 148 s each on 16 vCPUs (AMD EPYC).", "RPBE single point on a slab in our DFT code, with a search for lower electronic states, 2 runs (170 to 175 atoms): 95 to 389 s each on 16 vCPUs (AMD EPYC, Intel Xeon).", "rev-vdW-DF2 single point on a slab in our DFT code, with a search for lower electronic states (170 atoms): 82 s on 16 vCPUs (AMD EPYC).", "rev-vdW-DF2 force constants of an adsorbate by finite differences in our DFT code (175 atoms): 4,416 s on 16 vCPUs (Intel Xeon)."]}